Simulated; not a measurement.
{"formula": "YMg", "space_group": "Pm-3m", "property": "the elastic constants, and the bulk, shear and Young's moduli", "method": {"name": "small strains, starting from the crystal as relaxed in revTPSS", "program": "VASP 6.6.1", "run_in": "revTPSS", "as_run": ["VASP strained the relaxed crystal, in revTPSS."], "in_general": "The cell is strained slightly along each independent direction, its atoms are relaxed, and the elastic constants are read from the stresses, in the ground state's own method and magnetic order. The moduli are Hill's means for a dense polycrystal at 0 K. They say how a perfect crystal gives at first, and nothing of when it yields or breaks. Our DFT code, VASP or ABINIT gives the forces and stresses, and our own scripts fit the constants to them. Outside our DFT code they also relax the atoms, and they correct VASP's stress for its cutoff."}, "notes": ["VASP strained the relaxed crystal, in revTPSS."], "caution": "Some of these results are doubtful; see the notes after them.", "structure": {"cell": {"a": 3.784}, "sites": [["Y", "1a", 0, 0, 0], ["Mg", "1b", 0.5, 0.5, 0.5]], "relaxed_in": "revTPSS", "starting_structure": "a measured one from the Crystallography Open Database"}, "values": {"bulk_modulus_in_GPa": 43, "shear_modulus_in_GPa": 24, "Young's_modulus_in_GPa": 60}, "notes_on_the_results": {"notes": ["Elastic constants in GPa (atoms relaxed under strains of about 2%): C₁₁ = 56.2, C₁₂ = 36.6, C₄₄ = 42.0.", "A polycrystal, by Hill's mean: bulk modulus 43.1 GPa, shear modulus 23.6 GPa, Young's modulus 60.0 GPa, Poisson's ratio 0.27. The crystal is so anisotropic that the mean is only a rough guide, since Reuss's and Voigt's bounds put the shear modulus between 18.2 and 29.1 GPa."]}, "run_times": {"this_calculation": ["The learned potential PET-OMat, finite-difference Hessian to precondition DFT's relaxation, 2 runs (2 atoms): 1 s each on 4 vCPUs (AMD EPYC).", "VASP, revTPSS relaxation in a fixed cell for the elastic constants, 2 runs (2 atoms, 22×22×22 k-mesh, 1 step): 3.4 to 3.9 min each on 16 vCPUs (AMD EPYC).", "Together these used 1.9 vCPU-hours."]}}